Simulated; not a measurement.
{"series": "A molecule breaks one of a surface atom's bonds (the etchant: H₂O; the proton's relay: H₂O; the atom's end groups: H; the atom's bonds to the solid: 3; the kind of bond: an end group's)", "what_changes": "the surface and its site", "about": "These values are gathered from the members' own records, and the series may have further members that aren't given here. A pair of members is compared in the methods that have both. The methods disagree on it if two put it in opposite orders, each by more than any stated margin, and it's otherwise too close to tell if one is within that margin. Signs are counted likewise. A percentage is null where the mean size is within the margin. Agreement between methods doesn't show that they're right.", "quantities": [{"quantity": "the barrier from the lowest earlier minimum on the surface to the saddle, in eV", "methods_and_checks": [{"for": ["4H-SiC(000-1), with one H on each top C atom; site 1; (*Si)₃CH; bond to H", "diamond(100)-(2×1), with one H on each dimer atom; site 1; (*C)₂(*CH)CH; bond to H", "diamond(111), with one H on each top C atom; site 1; (*C)₃CH; bond to H"], "about": "Plane-wave PAW DFT on slabs in VASP 6.6.1, with no zero-point terms. A learned potential proposed the structures, r²SCAN+rVV10 converged them, and any other method is a single point on those. Where 17 saddles from the same search were set against experiments, mostly for small molecules on silicon and metals, r²SCAN+rVV10's energy from the gas was off by 0.38 eV on average (70% of their mean size), and too low in 16. Against seven measured activation energies of eliminations from silanes, halodisilanes and germanes in the gas, r²SCAN+rVV10 with zero-point terms was off by 0.18 eV on average (8%), and missed our mark on the changes between like reactions (0.28 eV off, or about 100% of their mean size). On those molecules ωB97M-V (7%) and CCSD(T) (5%) met our marks. The highest step of one atom's removal didn't predict the measured activation energies of eight whole etches of Si and SiO₂, and missed our mark. Three of those, all by halogens or their atoms, had a stage for which no path to a stable product was found, and the other five were off by 0.8 eV on average (about 80%). These checks, and any counts of repeated searches, are from calculations in our DFT code, another code. The quickest 26 of 28 steps that were searched afresh in both codes had the same sort of outcome, though in one a search found only a part of the path. Their r²SCAN+rVV10 barriers and other energies differed by a mean 0.018 eV (under 2%), and by at most 0.05 eV but for two reaction energies (0.13 and 0.28 eV), whose searches probably found different products. The other 2 weren't compared. RPBE has no dispersion term, so can put a state that dispersion binds, as it does a large adsorbed molecule, far too high. The methods' agreement is therefore also counted without it."}, {"for": ["4H-SiC(0001), with one H on each top Si atom; site 1; (*C)₃SiH; bond to H", "Ge(100)-(2×1), with one H on each dimer atom; site 1; (*Ge)₂(*GeH)GeH; bond to H", "Ge(110), with one H on each top Ge atom; site 1; (*Ge)(*GeH)₂GeH; bond to H", "Ge(111), with one H on each top Ge atom; site 1; (*Ge)₃GeH; bond to H", "Si(110), with one H on each top Si atom; site 1; (*Si)(*SiH)₂SiH; bond to H"], "about": "Plane-wave PAW DFT on slabs in VASP 6.6.1, with no zero-point terms. A learned potential proposed the structures, r²SCAN+rVV10 converged them, and any other method is a single point on those. Where 17 saddles from the same search were set against experiments, mostly for small molecules on silicon and metals, r²SCAN+rVV10's energy from the gas was off by 0.38 eV on average (70% of their mean size), and too low in 16. Against seven measured activation energies of eliminations from silanes, halodisilanes and germanes in the gas, r²SCAN+rVV10 with zero-point terms was off by 0.18 eV on average (8%), and missed our mark on the changes between like reactions (0.28 eV off, or about 100% of their mean size). On those molecules ωB97M-V (7%) and CCSD(T) (5%) met our marks. The highest step of one atom's removal didn't predict the measured activation energies of eight whole etches of Si and SiO₂, and missed our mark. Three of those, all by halogens or their atoms, had a stage for which no path to a stable product was found, and the other five were off by 0.8 eV on average (about 80%). These checks, and any counts of repeated searches, are from calculations in our DFT code, another code. The quickest 26 of 28 steps that were searched afresh in both codes had the same sort of outcome, though in one a search found only a part of the path. Their r²SCAN+rVV10 barriers and other energies differed by a mean 0.018 eV (under 2%), and by at most 0.05 eV but for two reaction energies (0.13 and 0.28 eV), whose searches probably found different products. The other 2 weren't compared. RPBE has no dispersion term, so can put a state that dispersion binds, as it does a large adsorbed molecule, far too high. The methods' agreement is therefore also counted without it. A value “on a cluster” is a hybrid's on the slab, corrected to the named method on a cluster that is cut from it, and so isn't independent of that hybrid's."}], "members": [{"member": "4H-SiC(000-1), with one H on each top C atom; site 1; (*Si)₃CH; bond to H", "note": "No path was found."}, {"member": "4H-SiC(0001), with one H on each top Si atom; site 1; (*C)₃SiH; bond to H", "note": "Its own record lists a doubt.", "r²SCAN+rVV10": 1.24, "CCSD(T) on a cluster": 1.58, "HSE06-D3(BJ)": 1.34, "rev-vdW-DF2": 1.28, "RPBE": 1.85, "ωB97M-V on a cluster": 1.48}, {"member": "Ge(100)-(2×1), with one H on each dimer atom; site 1; (*Ge)₂(*GeH)GeH; bond to H", "r²SCAN+rVV10": 1.64, "CCSD(T) on a cluster": 2.16, "HSE06-D3(BJ)": 1.78, "rev-vdW-DF2": 1.51, "RPBE": 1.6, "ωB97M-V on a cluster": 2.06}, {"member": "Ge(110), with one H on each top Ge atom; site 1; (*Ge)(*GeH)₂GeH; bond to H", "r²SCAN+rVV10": 1.61, "CCSD(T) on a cluster": 2.18, "HSE06-D3(BJ)": 1.8, "rev-vdW-DF2": 1.52, "RPBE": 1.87, "ωB97M-V on a cluster": 2.03}, {"member": "Ge(111), with one H on each top Ge atom; site 1; (*Ge)₃GeH; bond to H", "r²SCAN+rVV10": 1.55, "CCSD(T) on a cluster": 2.08, "HSE06-D3(BJ)": 1.72, "rev-vdW-DF2": 1.45, "RPBE": 1.7, "ωB97M-V on a cluster": 1.97}, {"member": "Si(110), with one H on each top Si atom; site 1; (*Si)(*SiH)₂SiH; bond to H", "r²SCAN+rVV10": 1.31, "CCSD(T) on a cluster": 1.77, "HSE06-D3(BJ)": 1.45, "rev-vdW-DF2": 1.31, "RPBE": 1.77, "ωB97M-V on a cluster": 1.65}, {"member": "diamond(100)-(2×1), with one H on each dimer atom; site 1; (*C)₂(*CH)CH; bond to H", "note": "No path was found."}, {"member": "diamond(111), with one H on each top C atom; site 1; (*C)₃CH; bond to H", "note": "No path was found."}], "agreement": {"margin": 0.03, "all methods but CCSD(T) on a cluster and RPBE and ωB97M-V on a cluster": {"on_each_member's_sign": {"agree": 5, "disagree": 0}, "on_each_pair's_order": {"agree": 8, "disagree": 0, "too_close_to_tell": 2}}, "all methods": {"on_each_member's_sign": {"agree": 5, "disagree": 0}, "on_each_pair's_order": {"agree": 2, "disagree": 6, "too_close_to_tell": 2}}, "HSE06-D3(BJ) against r²SCAN+rVV10": {"on_each_member's_sign": {"agree": 5, "disagree": 0}, "on_each_pair's_order": {"agree": 9, "disagree": 0, "too_close_to_tell": 1}, "mean_difference": 0.148, "mean_absolute_difference_as_percent_of_the_mean_size": 10.1, "mean_absolute_difference_in_changes_between_members_as_percent_of_their_mean_size": 19.1}, "rev-vdW-DF2 against r²SCAN+rVV10": {"on_each_member's_sign": {"agree": 5, "disagree": 0}, "on_each_pair's_order": {"agree": 8, "disagree": 0, "too_close_to_tell": 2}, "mean_difference": -0.056, "mean_absolute_difference_as_percent_of_the_mean_size": 4.9, "mean_absolute_difference_in_changes_between_members_as_percent_of_their_mean_size": 40.0}, "CCSD(T) on a cluster against r²SCAN+rVV10": {"on_each_member's_sign": {"agree": 5, "disagree": 0}, "on_each_pair's_order": {"agree": 9, "disagree": 0, "too_close_to_tell": 1}, "mean_difference": 0.484, "mean_absolute_difference_as_percent_of_the_mean_size": 32.9, "mean_absolute_difference_in_changes_between_members_as_percent_of_their_mean_size": 48.2}, "RPBE against r²SCAN+rVV10": {"on_each_member's_sign": {"agree": 5, "disagree": 0}, "on_each_pair's_order": {"agree": 2, "disagree": 6, "too_close_to_tell": 2}, "mean_difference": 0.288, "mean_absolute_difference_as_percent_of_the_mean_size": 20.7, "mean_absolute_difference_in_changes_between_members_as_percent_of_their_mean_size": 146.4}, "ωB97M-V on a cluster against r²SCAN+rVV10": {"on_each_member's_sign": {"agree": 5, "disagree": 0}, "on_each_pair's_order": {"agree": 9, "disagree": 0, "too_close_to_tell": 1}, "mean_difference": 0.368, "mean_absolute_difference_as_percent_of_the_mean_size": 25.0, "mean_absolute_difference_in_changes_between_members_as_percent_of_their_mean_size": 40.0}}}, {"quantity": "the largest rise on the whole way from the reactants to the products, any desorption included, in eV", "methods_and_checks": [{"for": ["4H-SiC(000-1), with one H on each top C atom; site 1; (*Si)₃CH; bond to H", "diamond(100)-(2×1), with one H on each dimer atom; site 1; (*C)₂(*CH)CH; bond to H", "diamond(111), with one H on each top C atom; site 1; (*C)₃CH; bond to H"], "about": "Plane-wave PAW DFT on slabs in VASP 6.6.1, with no zero-point terms. A learned potential proposed the structures, r²SCAN+rVV10 converged them, and any other method is a single point on those. Where 17 saddles from the same search were set against experiments, mostly for small molecules on silicon and metals, r²SCAN+rVV10's energy from the gas was off by 0.38 eV on average (70% of their mean size), and too low in 16. Against seven measured activation energies of eliminations from silanes, halodisilanes and germanes in the gas, r²SCAN+rVV10 with zero-point terms was off by 0.18 eV on average (8%), and missed our mark on the changes between like reactions (0.28 eV off, or about 100% of their mean size). On those molecules ωB97M-V (7%) and CCSD(T) (5%) met our marks. The highest step of one atom's removal didn't predict the measured activation energies of eight whole etches of Si and SiO₂, and missed our mark. Three of those, all by halogens or their atoms, had a stage for which no path to a stable product was found, and the other five were off by 0.8 eV on average (about 80%). These checks, and any counts of repeated searches, are from calculations in our DFT code, another code. The quickest 26 of 28 steps that were searched afresh in both codes had the same sort of outcome, though in one a search found only a part of the path. Their r²SCAN+rVV10 barriers and other energies differed by a mean 0.018 eV (under 2%), and by at most 0.05 eV but for two reaction energies (0.13 and 0.28 eV), whose searches probably found different products. The other 2 weren't compared. RPBE has no dispersion term, so can put a state that dispersion binds, as it does a large adsorbed molecule, far too high. The methods' agreement is therefore also counted without it."}, {"for": ["4H-SiC(0001), with one H on each top Si atom; site 1; (*C)₃SiH; bond to H", "Ge(100)-(2×1), with one H on each dimer atom; site 1; (*Ge)₂(*GeH)GeH; bond to H", "Ge(110), with one H on each top Ge atom; site 1; (*Ge)(*GeH)₂GeH; bond to H", "Ge(111), with one H on each top Ge atom; site 1; (*Ge)₃GeH; bond to H", "Si(110), with one H on each top Si atom; site 1; (*Si)(*SiH)₂SiH; bond to H"], "about": "Plane-wave PAW DFT on slabs in VASP 6.6.1, with no zero-point terms. A learned potential proposed the structures, r²SCAN+rVV10 converged them, and any other method is a single point on those. Where 17 saddles from the same search were set against experiments, mostly for small molecules on silicon and metals, r²SCAN+rVV10's energy from the gas was off by 0.38 eV on average (70% of their mean size), and too low in 16. Against seven measured activation energies of eliminations from silanes, halodisilanes and germanes in the gas, r²SCAN+rVV10 with zero-point terms was off by 0.18 eV on average (8%), and missed our mark on the changes between like reactions (0.28 eV off, or about 100% of their mean size). On those molecules ωB97M-V (7%) and CCSD(T) (5%) met our marks. The highest step of one atom's removal didn't predict the measured activation energies of eight whole etches of Si and SiO₂, and missed our mark. Three of those, all by halogens or their atoms, had a stage for which no path to a stable product was found, and the other five were off by 0.8 eV on average (about 80%). These checks, and any counts of repeated searches, are from calculations in our DFT code, another code. The quickest 26 of 28 steps that were searched afresh in both codes had the same sort of outcome, though in one a search found only a part of the path. Their r²SCAN+rVV10 barriers and other energies differed by a mean 0.018 eV (under 2%), and by at most 0.05 eV but for two reaction energies (0.13 and 0.28 eV), whose searches probably found different products. The other 2 weren't compared. RPBE has no dispersion term, so can put a state that dispersion binds, as it does a large adsorbed molecule, far too high. The methods' agreement is therefore also counted without it. A value “on a cluster” is a hybrid's on the slab, corrected to the named method on a cluster that is cut from it, and so isn't independent of that hybrid's."}], "members": [{"member": "4H-SiC(000-1), with one H on each top C atom; site 1; (*Si)₃CH; bond to H", "note": "No path was found."}, {"member": "4H-SiC(0001), with one H on each top Si atom; site 1; (*C)₃SiH; bond to H", "note": "Its own record lists a doubt.", "r²SCAN+rVV10": 1.24, "CCSD(T) on a cluster": 1.58, "HSE06-D3(BJ)": 1.34, "rev-vdW-DF2": 1.28, "RPBE": 1.85, "ωB97M-V on a cluster": 1.48}, {"member": "Ge(100)-(2×1), with one H on each dimer atom; site 1; (*Ge)₂(*GeH)GeH; bond to H", "r²SCAN+rVV10": 1.64, "CCSD(T) on a cluster": 2.16, "HSE06-D3(BJ)": 1.78, "rev-vdW-DF2": 1.51, "RPBE": 1.69, "ωB97M-V on a cluster": 2.06}, {"member": "Ge(110), with one H on each top Ge atom; site 1; (*Ge)(*GeH)₂GeH; bond to H", "r²SCAN+rVV10": 1.61, "CCSD(T) on a cluster": 2.18, "HSE06-D3(BJ)": 1.8, "rev-vdW-DF2": 1.52, "RPBE": 1.87, "ωB97M-V on a cluster": 2.03}, {"member": "Ge(111), with one H on each top Ge atom; site 1; (*Ge)₃GeH; bond to H", "r²SCAN+rVV10": 1.55, "CCSD(T) on a cluster": 2.08, "HSE06-D3(BJ)": 1.72, "rev-vdW-DF2": 1.45, "RPBE": 1.73, "ωB97M-V on a cluster": 1.97}, {"member": "Si(110), with one H on each top Si atom; site 1; (*Si)(*SiH)₂SiH; bond to H", "r²SCAN+rVV10": 1.31, "CCSD(T) on a cluster": 1.77, "HSE06-D3(BJ)": 1.45, "rev-vdW-DF2": 1.31, "RPBE": 1.77, "ωB97M-V on a cluster": 1.65}, {"member": "diamond(100)-(2×1), with one H on each dimer atom; site 1; (*C)₂(*CH)CH; bond to H", "note": "No path was found."}, {"member": "diamond(111), with one H on each top C atom; site 1; (*C)₃CH; bond to H", "note": "No path was found."}], "agreement": {"margin": 0.03, "all methods but CCSD(T) on a cluster and RPBE and ωB97M-V on a cluster": {"on_each_member's_sign": {"agree": 5, "disagree": 0}, "on_each_pair's_order": {"agree": 8, "disagree": 0, "too_close_to_tell": 2}}, "all methods": {"on_each_member's_sign": {"agree": 5, "disagree": 0}, "on_each_pair's_order": {"agree": 2, "disagree": 6, "too_close_to_tell": 2}}, "HSE06-D3(BJ) against r²SCAN+rVV10": {"on_each_member's_sign": {"agree": 5, "disagree": 0}, "on_each_pair's_order": {"agree": 9, "disagree": 0, "too_close_to_tell": 1}, "mean_difference": 0.148, "mean_absolute_difference_as_percent_of_the_mean_size": 10.1, "mean_absolute_difference_in_changes_between_members_as_percent_of_their_mean_size": 19.1}, "rev-vdW-DF2 against r²SCAN+rVV10": {"on_each_member's_sign": {"agree": 5, "disagree": 0}, "on_each_pair's_order": {"agree": 8, "disagree": 0, "too_close_to_tell": 2}, "mean_difference": -0.056, "mean_absolute_difference_as_percent_of_the_mean_size": 4.9, "mean_absolute_difference_in_changes_between_members_as_percent_of_their_mean_size": 40.0}, "CCSD(T) on a cluster against r²SCAN+rVV10": {"on_each_member's_sign": {"agree": 5, "disagree": 0}, "on_each_pair's_order": {"agree": 9, "disagree": 0, "too_close_to_tell": 1}, "mean_difference": 0.484, "mean_absolute_difference_as_percent_of_the_mean_size": 32.9, "mean_absolute_difference_in_changes_between_members_as_percent_of_their_mean_size": 48.2}, "RPBE against r²SCAN+rVV10": {"on_each_member's_sign": {"agree": 5, "disagree": 0}, "on_each_pair's_order": {"agree": 2, "disagree": 6, "too_close_to_tell": 2}, "mean_difference": 0.312, "mean_absolute_difference_as_percent_of_the_mean_size": 21.2, "mean_absolute_difference_in_changes_between_members_as_percent_of_their_mean_size": 127.3}, "ωB97M-V on a cluster against r²SCAN+rVV10": {"on_each_member's_sign": {"agree": 5, "disagree": 0}, "on_each_pair's_order": {"agree": 9, "disagree": 0, "too_close_to_tell": 1}, "mean_difference": 0.368, "mean_absolute_difference_as_percent_of_the_mean_size": 25.0, "mean_absolute_difference_in_changes_between_members_as_percent_of_their_mean_size": 40.0}}}, {"quantity": "the saddle's energy from the gas, in eV", "methods_and_checks": [{"for": ["4H-SiC(000-1), with one H on each top C atom; site 1; (*Si)₃CH; bond to H", "diamond(100)-(2×1), with one H on each dimer atom; site 1; (*C)₂(*CH)CH; bond to H", "diamond(111), with one H on each top C atom; site 1; (*C)₃CH; bond to H"], "about": "Plane-wave PAW DFT on slabs in VASP 6.6.1, with no zero-point terms. A learned potential proposed the structures, r²SCAN+rVV10 converged them, and any other method is a single point on those. Where 17 saddles from the same search were set against experiments, mostly for small molecules on silicon and metals, r²SCAN+rVV10's energy from the gas was off by 0.38 eV on average (70% of their mean size), and too low in 16. Against seven measured activation energies of eliminations from silanes, halodisilanes and germanes in the gas, r²SCAN+rVV10 with zero-point terms was off by 0.18 eV on average (8%), and missed our mark on the changes between like reactions (0.28 eV off, or about 100% of their mean size). On those molecules ωB97M-V (7%) and CCSD(T) (5%) met our marks. The highest step of one atom's removal didn't predict the measured activation energies of eight whole etches of Si and SiO₂, and missed our mark. Three of those, all by halogens or their atoms, had a stage for which no path to a stable product was found, and the other five were off by 0.8 eV on average (about 80%). These checks, and any counts of repeated searches, are from calculations in our DFT code, another code. The quickest 26 of 28 steps that were searched afresh in both codes had the same sort of outcome, though in one a search found only a part of the path. Their r²SCAN+rVV10 barriers and other energies differed by a mean 0.018 eV (under 2%), and by at most 0.05 eV but for two reaction energies (0.13 and 0.28 eV), whose searches probably found different products. The other 2 weren't compared. RPBE has no dispersion term, so can put a state that dispersion binds, as it does a large adsorbed molecule, far too high. The methods' agreement is therefore also counted without it."}, {"for": ["4H-SiC(0001), with one H on each top Si atom; site 1; (*C)₃SiH; bond to H", "Ge(100)-(2×1), with one H on each dimer atom; site 1; (*Ge)₂(*GeH)GeH; bond to H", "Ge(110), with one H on each top Ge atom; site 1; (*Ge)(*GeH)₂GeH; bond to H", "Ge(111), with one H on each top Ge atom; site 1; (*Ge)₃GeH; bond to H", "Si(110), with one H on each top Si atom; site 1; (*Si)(*SiH)₂SiH; bond to H"], "about": "Plane-wave PAW DFT on slabs in VASP 6.6.1, with no zero-point terms. A learned potential proposed the structures, r²SCAN+rVV10 converged them, and any other method is a single point on those. Where 17 saddles from the same search were set against experiments, mostly for small molecules on silicon and metals, r²SCAN+rVV10's energy from the gas was off by 0.38 eV on average (70% of their mean size), and too low in 16. Against seven measured activation energies of eliminations from silanes, halodisilanes and germanes in the gas, r²SCAN+rVV10 with zero-point terms was off by 0.18 eV on average (8%), and missed our mark on the changes between like reactions (0.28 eV off, or about 100% of their mean size). On those molecules ωB97M-V (7%) and CCSD(T) (5%) met our marks. The highest step of one atom's removal didn't predict the measured activation energies of eight whole etches of Si and SiO₂, and missed our mark. Three of those, all by halogens or their atoms, had a stage for which no path to a stable product was found, and the other five were off by 0.8 eV on average (about 80%). These checks, and any counts of repeated searches, are from calculations in our DFT code, another code. The quickest 26 of 28 steps that were searched afresh in both codes had the same sort of outcome, though in one a search found only a part of the path. Their r²SCAN+rVV10 barriers and other energies differed by a mean 0.018 eV (under 2%), and by at most 0.05 eV but for two reaction energies (0.13 and 0.28 eV), whose searches probably found different products. The other 2 weren't compared. RPBE has no dispersion term, so can put a state that dispersion binds, as it does a large adsorbed molecule, far too high. The methods' agreement is therefore also counted without it. A value “on a cluster” is a hybrid's on the slab, corrected to the named method on a cluster that is cut from it, and so isn't independent of that hybrid's."}], "members": [{"member": "4H-SiC(000-1), with one H on each top C atom; site 1; (*Si)₃CH; bond to H", "note": "No path was found."}, {"member": "4H-SiC(0001), with one H on each top Si atom; site 1; (*C)₃SiH; bond to H", "note": "Its own record lists a doubt.", "r²SCAN+rVV10": 0.77, "CCSD(T) on a cluster": 1.14, "HSE06-D3(BJ)": 0.86, "rev-vdW-DF2": 0.84, "RPBE": 1.75, "ωB97M-V on a cluster": 1.03}, {"member": "Ge(100)-(2×1), with one H on each dimer atom; site 1; (*Ge)₂(*GeH)GeH; bond to H", "r²SCAN+rVV10": 0.96, "CCSD(T) on a cluster": 1.58, "HSE06-D3(BJ)": 1.18, "rev-vdW-DF2": 0.92, "RPBE": 1.69, "ωB97M-V on a cluster": 1.43}, {"member": "Ge(110), with one H on each top Ge atom; site 1; (*Ge)(*GeH)₂GeH; bond to H", "r²SCAN+rVV10": 1.08, "CCSD(T) on a cluster": 1.74, "HSE06-D3(BJ)": 1.31, "rev-vdW-DF2": 1.01, "RPBE": 1.74, "ωB97M-V on a cluster": 1.57}, {"member": "Ge(111), with one H on each top Ge atom; site 1; (*Ge)₃GeH; bond to H", "r²SCAN+rVV10": 1.02, "CCSD(T) on a cluster": 1.65, "HSE06-D3(BJ)": 1.24, "rev-vdW-DF2": 0.96, "RPBE": 1.73, "ωB97M-V on a cluster": 1.49}, {"member": "Si(110), with one H on each top Si atom; site 1; (*Si)(*SiH)₂SiH; bond to H", "r²SCAN+rVV10": 0.78, "CCSD(T) on a cluster": 1.31, "HSE06-D3(BJ)": 0.96, "rev-vdW-DF2": 0.82, "RPBE": 1.67, "ωB97M-V on a cluster": 1.16}, {"member": "diamond(100)-(2×1), with one H on each dimer atom; site 1; (*C)₂(*CH)CH; bond to H", "note": "No path was found."}, {"member": "diamond(111), with one H on each top C atom; site 1; (*C)₃CH; bond to H", "note": "No path was found."}], "agreement": {"margin": 0.03, "all methods but CCSD(T) on a cluster and RPBE and ωB97M-V on a cluster": {"on_each_member's_sign": {"agree": 5, "disagree": 0}, "on_each_pair's_order": {"agree": 9, "disagree": 0, "too_close_to_tell": 1}}, "all methods": {"on_each_member's_sign": {"agree": 5, "disagree": 0}, "on_each_pair's_order": {"agree": 4, "disagree": 2, "too_close_to_tell": 4}}, "HSE06-D3(BJ) against r²SCAN+rVV10": {"on_each_member's_sign": {"agree": 5, "disagree": 0}, "on_each_pair's_order": {"agree": 9, "disagree": 0, "too_close_to_tell": 1}, "mean_difference": 0.188, "mean_absolute_difference_as_percent_of_the_mean_size": 20.4, "mean_absolute_difference_in_changes_between_members_as_percent_of_their_mean_size": 37.2}, "rev-vdW-DF2 against r²SCAN+rVV10": {"on_each_member's_sign": {"agree": 5, "disagree": 0}, "on_each_pair's_order": {"agree": 9, "disagree": 0, "too_close_to_tell": 1}, "mean_difference": -0.012, "mean_absolute_difference_as_percent_of_the_mean_size": 6.1, "mean_absolute_difference_in_changes_between_members_as_percent_of_their_mean_size": 44.2}, "CCSD(T) on a cluster against r²SCAN+rVV10": {"on_each_member's_sign": {"agree": 5, "disagree": 0}, "on_each_pair's_order": {"agree": 9, "disagree": 0, "too_close_to_tell": 1}, "mean_difference": 0.562, "mean_absolute_difference_as_percent_of_the_mean_size": 61.0, "mean_absolute_difference_in_changes_between_members_as_percent_of_their_mean_size": 79.1}, "RPBE against r²SCAN+rVV10": {"on_each_member's_sign": {"agree": 5, "disagree": 0}, "on_each_pair's_order": {"agree": 4, "disagree": 1, "too_close_to_tell": 5}, "mean_difference": 0.794, "mean_absolute_difference_as_percent_of_the_mean_size": 86.1, "mean_absolute_difference_in_changes_between_members_as_percent_of_their_mean_size": 95.3}, "ωB97M-V on a cluster against r²SCAN+rVV10": {"on_each_member's_sign": {"agree": 5, "disagree": 0}, "on_each_pair's_order": {"agree": 9, "disagree": 0, "too_close_to_tell": 1}, "mean_difference": 0.414, "mean_absolute_difference_as_percent_of_the_mean_size": 44.9, "mean_absolute_difference_in_changes_between_members_as_percent_of_their_mean_size": 64.0}}}, {"quantity": "the adsorption energy, in eV", "methods_and_checks": [{"for": ["4H-SiC(000-1), with one H on each top C atom; site 1; (*Si)₃CH; bond to H", "diamond(100)-(2×1), with one H on each dimer atom; site 1; (*C)₂(*CH)CH; bond to H"], "about": "Plane-wave PAW DFT on slabs in VASP 6.6.1, with no zero-point terms. A learned potential proposed the structures, r²SCAN+rVV10 converged them, and any other method is a single point on those. Where 17 saddles from the same search were set against experiments, mostly for small molecules on silicon and metals, r²SCAN+rVV10's energy from the gas was off by 0.38 eV on average (70% of their mean size), and too low in 16. Against seven measured activation energies of eliminations from silanes, halodisilanes and germanes in the gas, r²SCAN+rVV10 with zero-point terms was off by 0.18 eV on average (8%), and missed our mark on the changes between like reactions (0.28 eV off, or about 100% of their mean size). On those molecules ωB97M-V (7%) and CCSD(T) (5%) met our marks. The highest step of one atom's removal didn't predict the measured activation energies of eight whole etches of Si and SiO₂, and missed our mark. Three of those, all by halogens or their atoms, had a stage for which no path to a stable product was found, and the other five were off by 0.8 eV on average (about 80%). These checks, and any counts of repeated searches, are from calculations in our DFT code, another code. The quickest 26 of 28 steps that were searched afresh in both codes had the same sort of outcome, though in one a search found only a part of the path. Their r²SCAN+rVV10 barriers and other energies differed by a mean 0.018 eV (under 2%), and by at most 0.05 eV but for two reaction energies (0.13 and 0.28 eV), whose searches probably found different products. The other 2 weren't compared. RPBE has no dispersion term, so can put a state that dispersion binds, as it does a large adsorbed molecule, far too high. The methods' agreement is therefore also counted without it."}, {"for": ["4H-SiC(0001), with one H on each top Si atom; site 1; (*C)₃SiH; bond to H", "Ge(100)-(2×1), with one H on each dimer atom; site 1; (*Ge)₂(*GeH)GeH; bond to H", "Ge(110), with one H on each top Ge atom; site 1; (*Ge)(*GeH)₂GeH; bond to H", "Ge(111), with one H on each top Ge atom; site 1; (*Ge)₃GeH; bond to H", "Si(110), with one H on each top Si atom; site 1; (*Si)(*SiH)₂SiH; bond to H"], "about": "Plane-wave PAW DFT on slabs in VASP 6.6.1, with no zero-point terms. A learned potential proposed the structures, r²SCAN+rVV10 converged them, and any other method is a single point on those. Where 17 saddles from the same search were set against experiments, mostly for small molecules on silicon and metals, r²SCAN+rVV10's energy from the gas was off by 0.38 eV on average (70% of their mean size), and too low in 16. Against seven measured activation energies of eliminations from silanes, halodisilanes and germanes in the gas, r²SCAN+rVV10 with zero-point terms was off by 0.18 eV on average (8%), and missed our mark on the changes between like reactions (0.28 eV off, or about 100% of their mean size). On those molecules ωB97M-V (7%) and CCSD(T) (5%) met our marks. The highest step of one atom's removal didn't predict the measured activation energies of eight whole etches of Si and SiO₂, and missed our mark. Three of those, all by halogens or their atoms, had a stage for which no path to a stable product was found, and the other five were off by 0.8 eV on average (about 80%). These checks, and any counts of repeated searches, are from calculations in our DFT code, another code. The quickest 26 of 28 steps that were searched afresh in both codes had the same sort of outcome, though in one a search found only a part of the path. Their r²SCAN+rVV10 barriers and other energies differed by a mean 0.018 eV (under 2%), and by at most 0.05 eV but for two reaction energies (0.13 and 0.28 eV), whose searches probably found different products. The other 2 weren't compared. RPBE has no dispersion term, so can put a state that dispersion binds, as it does a large adsorbed molecule, far too high. The methods' agreement is therefore also counted without it. A value “on a cluster” is a hybrid's on the slab, corrected to the named method on a cluster that is cut from it, and so isn't independent of that hybrid's."}], "members": [{"member": "4H-SiC(000-1), with one H on each top C atom; site 1; (*Si)₃CH; bond to H", "note": "Its own record lists a doubt.", "r²SCAN+rVV10": -0.54, "HSE06-D3(BJ)": -0.52, "rev-vdW-DF2": -0.49, "RPBE": -0.05}, {"member": "4H-SiC(0001), with one H on each top Si atom; site 1; (*C)₃SiH; bond to H", "note": "Its own record lists a doubt.", "r²SCAN+rVV10": -0.47, "CCSD(T) on a cluster": -0.43, "HSE06-D3(BJ)": -0.47, "rev-vdW-DF2": -0.44, "RPBE": -0.1, "ωB97M-V on a cluster": -0.45}, {"member": "Ge(100)-(2×1), with one H on each dimer atom; site 1; (*Ge)₂(*GeH)GeH; bond to H", "r²SCAN+rVV10": -0.68, "CCSD(T) on a cluster": -0.59, "HSE06-D3(BJ)": -0.6, "rev-vdW-DF2": -0.59, "RPBE": 0.09, "ωB97M-V on a cluster": -0.62}, {"member": "Ge(110), with one H on each top Ge atom; site 1; (*Ge)(*GeH)₂GeH; bond to H", "r²SCAN+rVV10": -0.53, "CCSD(T) on a cluster": -0.44, "HSE06-D3(BJ)": -0.5, "rev-vdW-DF2": -0.51, "RPBE": -0.13, "ωB97M-V on a cluster": -0.45}, {"member": "Ge(111), with one H on each top Ge atom; site 1; (*Ge)₃GeH; bond to H", "r²SCAN+rVV10": -0.54, "CCSD(T) on a cluster": -0.43, "HSE06-D3(BJ)": -0.48, "rev-vdW-DF2": -0.48, "RPBE": 0.03, "ωB97M-V on a cluster": -0.47}, {"member": "Si(110), with one H on each top Si atom; site 1; (*Si)(*SiH)₂SiH; bond to H", "r²SCAN+rVV10": -0.53, "CCSD(T) on a cluster": -0.46, "HSE06-D3(BJ)": -0.49, "rev-vdW-DF2": -0.49, "RPBE": -0.09, "ωB97M-V on a cluster": -0.49}, {"member": "diamond(100)-(2×1), with one H on each dimer atom; site 1; (*C)₂(*CH)CH; bond to H", "r²SCAN+rVV10": -0.54, "HSE06-D3(BJ)": -0.47, "rev-vdW-DF2": -0.46, "RPBE": -0.06}], "agreement": {"margin": 0.03, "all methods but RPBE and CCSD(T) on a cluster and ωB97M-V on a cluster": {"on_each_member's_sign": {"agree": 7, "disagree": 0}, "on_each_pair's_order": {"agree": 7, "disagree": 0, "too_close_to_tell": 14}}, "all methods": {"on_each_member's_sign": {"agree": 5, "disagree": 1, "too_close_to_tell": 1}, "on_each_pair's_order": {"agree": 0, "disagree": 10, "too_close_to_tell": 11}}, "HSE06-D3(BJ) against r²SCAN+rVV10": {"on_each_member's_sign": {"agree": 7, "disagree": 0}, "on_each_pair's_order": {"agree": 7, "disagree": 0, "too_close_to_tell": 14}, "mean_difference": 0.0429, "mean_absolute_difference_as_percent_of_the_mean_size": 7.8, "mean_absolute_difference_in_changes_between_members_as_percent_of_their_mean_size": 56.1}, "rev-vdW-DF2 against r²SCAN+rVV10": {"on_each_member's_sign": {"agree": 7, "disagree": 0}, "on_each_pair's_order": {"agree": 10, "disagree": 0, "too_close_to_tell": 11}, "mean_difference": 0.0529, "mean_absolute_difference_as_percent_of_the_mean_size": 9.7, "mean_absolute_difference_in_changes_between_members_as_percent_of_their_mean_size": 50.0}, "RPBE against r²SCAN+rVV10": {"on_each_member's_sign": {"agree": 5, "disagree": 1, "too_close_to_tell": 1}, "on_each_pair's_order": {"agree": 0, "disagree": 9, "too_close_to_tell": 12}, "mean_difference": 0.503, "mean_absolute_difference_as_percent_of_the_mean_size": 91.9, "mean_absolute_difference_in_changes_between_members_as_percent_of_their_mean_size": 240.9}, "CCSD(T) on a cluster against r²SCAN+rVV10": {"on_each_member's_sign": {"agree": 5, "disagree": 0}, "on_each_pair's_order": {"agree": 4, "disagree": 0, "too_close_to_tell": 6}, "mean_difference": 0.08, "mean_absolute_difference_as_percent_of_the_mean_size": 14.5, "mean_absolute_difference_in_changes_between_members_as_percent_of_their_mean_size": 37.2}, "ωB97M-V on a cluster against r²SCAN+rVV10": {"on_each_member's_sign": {"agree": 5, "disagree": 0}, "on_each_pair's_order": {"agree": 5, "disagree": 0, "too_close_to_tell": 5}, "mean_difference": 0.054, "mean_absolute_difference_as_percent_of_the_mean_size": 9.8, "mean_absolute_difference_in_changes_between_members_as_percent_of_their_mean_size": 34.9}}}, {"quantity": "the reaction energy, in eV", "methods_and_checks": [{"for": ["4H-SiC(000-1), with one H on each top C atom; site 1; (*Si)₃CH; bond to H", "diamond(100)-(2×1), with one H on each dimer atom; site 1; (*C)₂(*CH)CH; bond to H", "diamond(111), with one H on each top C atom; site 1; (*C)₃CH; bond to H"], "about": "Plane-wave PAW DFT on slabs in VASP 6.6.1, with no zero-point terms. A learned potential proposed the structures, r²SCAN+rVV10 converged them, and any other method is a single point on those. Where 17 saddles from the same search were set against experiments, mostly for small molecules on silicon and metals, r²SCAN+rVV10's energy from the gas was off by 0.38 eV on average (70% of their mean size), and too low in 16. Against seven measured activation energies of eliminations from silanes, halodisilanes and germanes in the gas, r²SCAN+rVV10 with zero-point terms was off by 0.18 eV on average (8%), and missed our mark on the changes between like reactions (0.28 eV off, or about 100% of their mean size). On those molecules ωB97M-V (7%) and CCSD(T) (5%) met our marks. The highest step of one atom's removal didn't predict the measured activation energies of eight whole etches of Si and SiO₂, and missed our mark. Three of those, all by halogens or their atoms, had a stage for which no path to a stable product was found, and the other five were off by 0.8 eV on average (about 80%). These checks, and any counts of repeated searches, are from calculations in our DFT code, another code. The quickest 26 of 28 steps that were searched afresh in both codes had the same sort of outcome, though in one a search found only a part of the path. Their r²SCAN+rVV10 barriers and other energies differed by a mean 0.018 eV (under 2%), and by at most 0.05 eV but for two reaction energies (0.13 and 0.28 eV), whose searches probably found different products. The other 2 weren't compared. RPBE has no dispersion term, so can put a state that dispersion binds, as it does a large adsorbed molecule, far too high. The methods' agreement is therefore also counted without it."}, {"for": ["4H-SiC(0001), with one H on each top Si atom; site 1; (*C)₃SiH; bond to H", "Ge(100)-(2×1), with one H on each dimer atom; site 1; (*Ge)₂(*GeH)GeH; bond to H", "Ge(110), with one H on each top Ge atom; site 1; (*Ge)(*GeH)₂GeH; bond to H", "Ge(111), with one H on each top Ge atom; site 1; (*Ge)₃GeH; bond to H", "Si(110), with one H on each top Si atom; site 1; (*Si)(*SiH)₂SiH; bond to H"], "about": "Plane-wave PAW DFT on slabs in VASP 6.6.1, with no zero-point terms. A learned potential proposed the structures, r²SCAN+rVV10 converged them, and any other method is a single point on those. Where 17 saddles from the same search were set against experiments, mostly for small molecules on silicon and metals, r²SCAN+rVV10's energy from the gas was off by 0.38 eV on average (70% of their mean size), and too low in 16. Against seven measured activation energies of eliminations from silanes, halodisilanes and germanes in the gas, r²SCAN+rVV10 with zero-point terms was off by 0.18 eV on average (8%), and missed our mark on the changes between like reactions (0.28 eV off, or about 100% of their mean size). On those molecules ωB97M-V (7%) and CCSD(T) (5%) met our marks. The highest step of one atom's removal didn't predict the measured activation energies of eight whole etches of Si and SiO₂, and missed our mark. Three of those, all by halogens or their atoms, had a stage for which no path to a stable product was found, and the other five were off by 0.8 eV on average (about 80%). These checks, and any counts of repeated searches, are from calculations in our DFT code, another code. The quickest 26 of 28 steps that were searched afresh in both codes had the same sort of outcome, though in one a search found only a part of the path. Their r²SCAN+rVV10 barriers and other energies differed by a mean 0.018 eV (under 2%), and by at most 0.05 eV but for two reaction energies (0.13 and 0.28 eV), whose searches probably found different products. The other 2 weren't compared. RPBE has no dispersion term, so can put a state that dispersion binds, as it does a large adsorbed molecule, far too high. The methods' agreement is therefore also counted without it. A value “on a cluster” is a hybrid's on the slab, corrected to the named method on a cluster that is cut from it, and so isn't independent of that hybrid's."}], "members": [{"member": "4H-SiC(000-1), with one H on each top C atom; site 1; (*Si)₃CH; bond to H", "note": "Its own record lists a doubt.", "r²SCAN+rVV10": 1.43, "HSE06-D3(BJ)": 1.55, "rev-vdW-DF2": 1.28, "RPBE": 1.58}, {"member": "4H-SiC(0001), with one H on each top Si atom; site 1; (*C)₃SiH; bond to H", "note": "Its own record lists a doubt.", "r²SCAN+rVV10": -0.97, "CCSD(T) on a cluster": -0.9, "HSE06-D3(BJ)": -0.81, "rev-vdW-DF2": -0.88, "RPBE": -0.61, "ωB97M-V on a cluster": -0.9}, {"member": "Ge(100)-(2×1), with one H on each dimer atom; site 1; (*Ge)₂(*GeH)GeH; bond to H", "r²SCAN+rVV10": -0.01, "CCSD(T) on a cluster": 0.09, "HSE06-D3(BJ)": 0.12, "rev-vdW-DF2": -0.04, "RPBE": 0.1, "ωB97M-V on a cluster": 0.08}, {"member": "Ge(110), with one H on each top Ge atom; site 1; (*Ge)(*GeH)₂GeH; bond to H", "r²SCAN+rVV10": -0.05, "CCSD(T) on a cluster": 0.05, "HSE06-D3(BJ)": 0.09, "rev-vdW-DF2": -0.1, "RPBE": 0.1, "ωB97M-V on a cluster": 0.04}, {"member": "Ge(111), with one H on each top Ge atom; site 1; (*Ge)₃GeH; bond to H", "r²SCAN+rVV10": -0.03, "CCSD(T) on a cluster": 0.07, "HSE06-D3(BJ)": 0.11, "rev-vdW-DF2": -0.07, "RPBE": 0.1, "ωB97M-V on a cluster": 0.06}, {"member": "Si(110), with one H on each top Si atom; site 1; (*Si)(*SiH)₂SiH; bond to H", "r²SCAN+rVV10": -0.62, "CCSD(T) on a cluster": -0.54, "HSE06-D3(BJ)": -0.48, "rev-vdW-DF2": -0.61, "RPBE": -0.37, "ωB97M-V on a cluster": -0.55}, {"member": "diamond(100)-(2×1), with one H on each dimer atom; site 1; (*C)₂(*CH)CH; bond to H", "r²SCAN+rVV10": 0.78, "HSE06-D3(BJ)": 0.91, "rev-vdW-DF2": 0.73, "RPBE": 1.07}, {"member": "diamond(111), with one H on each top C atom; site 1; (*C)₃CH; bond to H", "r²SCAN+rVV10": 0.82, "HSE06-D3(BJ)": 0.97, "rev-vdW-DF2": 0.79, "RPBE": 1.17}], "agreement": {"margin": 0.03, "all methods but RPBE and CCSD(T) on a cluster and ωB97M-V on a cluster": {"on_each_member's_sign": {"agree": 5, "disagree": 3}, "on_each_pair's_order": {"agree": 25, "disagree": 0, "too_close_to_tell": 3}}, "all methods": {"on_each_member's_sign": {"agree": 5, "disagree": 3}, "on_each_pair's_order": {"agree": 25, "disagree": 0, "too_close_to_tell": 3}}, "HSE06-D3(BJ) against r²SCAN+rVV10": {"on_each_member's_sign": {"agree": 5, "disagree": 1, "too_close_to_tell": 2}, "on_each_pair's_order": {"agree": 25, "disagree": 0, "too_close_to_tell": 3}, "mean_difference": 0.139, "mean_absolute_difference_as_percent_of_the_mean_size": 23.6, "mean_absolute_difference_in_changes_between_members_as_percent_of_their_mean_size": 1.5}, "rev-vdW-DF2 against r²SCAN+rVV10": {"on_each_member's_sign": {"agree": 6, "disagree": 0, "too_close_to_tell": 2}, "on_each_pair's_order": {"agree": 26, "disagree": 0, "too_close_to_tell": 2}, "mean_difference": -0.0312, "mean_absolute_difference_as_percent_of_the_mean_size": 9.6, "mean_absolute_difference_in_changes_between_members_as_percent_of_their_mean_size": 7.7}, "RPBE against r²SCAN+rVV10": {"on_each_member's_sign": {"agree": 5, "disagree": 1, "too_close_to_tell": 2}, "on_each_pair's_order": {"agree": 25, "disagree": 0, "too_close_to_tell": 3}, "mean_difference": 0.224, "mean_absolute_difference_as_percent_of_the_mean_size": 38.0, "mean_absolute_difference_in_changes_between_members_as_percent_of_their_mean_size": 12.7}, "CCSD(T) on a cluster against r²SCAN+rVV10": {"on_each_member's_sign": {"agree": 2, "disagree": 1, "too_close_to_tell": 2}, "on_each_pair's_order": {"agree": 8, "disagree": 0, "too_close_to_tell": 2}, "mean_difference": 0.09, "mean_absolute_difference_as_percent_of_the_mean_size": 26.8, "mean_absolute_difference_in_changes_between_members_as_percent_of_their_mean_size": 3.2}, "ωB97M-V on a cluster against r²SCAN+rVV10": {"on_each_member's_sign": {"agree": 2, "disagree": 1, "too_close_to_tell": 2}, "on_each_pair's_order": {"agree": 8, "disagree": 0, "too_close_to_tell": 2}, "mean_difference": 0.082, "mean_absolute_difference_as_percent_of_the_mean_size": 24.4, "mean_absolute_difference_in_changes_between_members_as_percent_of_their_mean_size": 2.4}}}]}